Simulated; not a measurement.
{"series": "Exchange of hydroxide, oxide or water for Cl⁻, and a proton, to give Mo(VI) with 1 × chloride, at a net charge of q", "what_changes": "the net charge q, by protons", "about": "These values are gathered from the members' own records, and the series may have further members that aren't given here. A pair of members is compared in the methods that have both. The methods disagree on it if two put it in opposite orders, each by more than any stated margin, and it's otherwise too close to tell if one is within that margin. Signs are counted likewise. A percentage is null where the mean size is within the margin. Agreement between methods doesn't show that they're right.", "quantities": [{"quantity": "log₁₀ K of exchange, with 12 outer waters", "methods_and_checks": ["Single points in def2-TZVPD and SMD water, with any CCSD(T) in a local approximation (DLPNO) and near its basis limit, on B3LYP-D4's structures and vibrations of the lowest forms that a learned potential proposed, at 25 °C. Any CCSD(T) has ωB97M-V's outer waters. All methods share their arrangements, which scatter by about 6 kJ/mol a solute, so small differences between members may be chance. We found too few measured constants of this sort to check it. As a rough guide, this is the check of our binding constants. Against 553 binding constants that were measured, or follow from measured constants, ωB97M-V's values with 12 outer waters were 2.5 powers of ten off on average (50% of their mean size), with a mean error of +1.8.", "The local approximation can err more for a metal's oxo ions than for other species. On seven such reactions it was within 0.04 eV of canonical CCSD(T) for four, and off by 1.0, 2.2 and 2.3 powers of ten for the rest, the last being for HMnO₄'s pKa with no outer waters, which it puts at −2.0 against the canonical −4.3 (about 50% off)."], "members": [{"member": "q = 0", "note": "[MoO₂(OH)₂(H₂O)] + Cl⁻ + H⁺ ⇌ [MoO₂Cl(OH)(H₂O)₂].", "ωB97M-V": 2.3, "PBE0-D3(BJ)": -0.3, "r²SCAN-D4": 0.0}, {"member": "q = −1", "note": "[MoO₃(OH)]⁻ + Cl⁻ + H⁺ ⇌ [MoO₃Cl]⁻ + H₂O.", "ωB97M-V": -3.9, "PBE0-D3(BJ)": -5.4, "r²SCAN-D4": -6.7}]}, {"quantity": "log₁₀ K of exchange, with no outer waters", "methods_and_checks": ["Single points in def2-TZVPD and SMD water, with any CCSD(T) in a local approximation (DLPNO) and near its basis limit, on B3LYP-D4's structures and vibrations of the lowest forms that a learned potential proposed, at 25 °C. Each species' form was chosen by ωB97M-V, allowing for outer waters, and so needn't be its lowest without them, or in another method. We found too few measured constants of this sort to check it. As a rough guide, this is the check of our binding constants. Against 553 binding constants that were measured, or follow from measured constants, ωB97M-V's values with no outer waters were 9.3 powers of ten off on average (185% of their mean size), with a mean error of +9.3.", "The local approximation can err more for a metal's oxo ions than for other species. On seven such reactions it was within 0.04 eV of canonical CCSD(T) for four, and off by 1.0, 2.2 and 2.3 powers of ten for the rest, the last being for HMnO₄'s pKa with no outer waters, which it puts at −2.0 against the canonical −4.3 (about 50% off)."], "members": [{"member": "q = 0", "note": "[MoO₂(OH)₂(H₂O)] + Cl⁻ + H⁺ ⇌ [MoO₂Cl(OH)(H₂O)₂].", "ωB97M-V": 2.8, "PBE0-D3(BJ)": 5.2, "r²SCAN-D4": 4.8}, {"member": "q = −1", "note": "[MoO₃(OH)]⁻ + Cl⁻ + H⁺ ⇌ [MoO₃Cl]⁻ + H₂O.", "ωB97M-V": 4.9, "PBE0-D3(BJ)": 8.3, "r²SCAN-D4": 7.1, "LC-ωPBE-D3(BJ)": 7.9}]}, {"quantity": "the product's shortest bond from the centre to that ligand, in Å", "methods_and_checks": ["B3LYP-D4 in C-PCM water, with no outer waters. Each species' form was chosen by ωB97M-V, allowing for outer waters, and so needn't be its lowest without them, or in another method."], "members": [{"member": "q = 0", "note": "In [MoO₂Cl(OH)(H₂O)₂].", "B3LYP-D4": 2.412}, {"member": "q = −1", "note": "In [MoO₃Cl]⁻.", "B3LYP-D4": 2.33}]}]}